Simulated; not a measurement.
{"formula": "La2PdPtAu", "space_group": "P2_1/m", "property": "relaxed structure and formation energy", "method": {"name": "r²SCAN", "program": "dft", "known_error": "On alloys and other crystals with few anions or none in our tests, it missed measured formation enthalpies by 0.05 eV per atom and volumes by 1.5% on average. Its competing phases and elements may have used any of our builds. Put on one zero, their energies agreed within 0.13 meV per atom in nine of ten, but about one magnetic run in fifty ended in another state."}, "notes": ["A learned potential took the relaxation's first steps, and DFT finished it. No distortion of lower symmetry was looked for, except any that an order of spins or orbitals brings, so the crystal may be unstable against one.", "The values with spin–orbit coupling rest on a further run, with no atom moved. All the others leave it out.", "The hull is built from a list of measured and predicted phases of these elements, in the same method. Most of those were relaxed by a learned potential and then loosely by DFT, which in a few left the potential's cell as it was.", "In our tests the cohesive energies of 22 transition metals missed by 0.4 eV per atom on average, and a compound carries its elements' errors in proportion.", "The states at the Fermi level are averaged over about 0.1 eV.", "A label such as La1 counts that element's sites, in the structure's order.", "The formation energy is relative to double hcp La, fcc Pd (ferromagnetic in r²SCAN, unlike the real metal; the moments lower that metal by about 10 meV per Pd atom), fcc Pt and fcc Au.", "Our list of phases has no other structure of this formula, so none was compared."], "values": {"formation_energy_eV_per_atom": -0.948, "energy_above_hull_meV_per_atom": 99, "cohesive_energy_eV_per_atom": 5.16, "band_gap_eV": 0.0, "states_at_fermi_level_per_eV_per_atom": 0.64, "unenhanced_sommerfeld_coefficient_mJ_per_K2_per_mol_of_atoms": 1.51, "density_g_per_cm3": 10.68, "volume_Å3_per_atom": 24.14, "magnetic_order": "none", "formation_energy_with_spin_orbit_eV_per_atom": -0.939, "band_gap_with_spin_orbit_eV": 0.0, "states_at_fermi_level_with_spin_orbit_per_eV_per_atom": 0.63, "dimensions_of_bonding": 3, "is_polar": false, "nearest_neighbours_Å": {"Pd–Pt": 2.75, "Pd–Au": 2.86, "La–Pt": 2.97, "La–Pd": 3.01}, "neighbours": {"La1": "3 Pd (1 at 3.01 and 2 at 3.20 Å), 3 Pt (2 at 3.05 and 1 at 3.30 Å), 3 Au (2 at 3.19 and 1 at 3.41 Å) and 1 La at 3.59 Å", "La2": "3 Pt (2 at 2.97 and 1 at 3.00 Å), 3 Au (2 at 3.11 and 1 at 3.49 Å), 1 Pd at 3.27 Å and 3 La (1 at 3.59 and 2 at 3.68 Å)", "Pd": "1 Pt at 2.75 Å, 3 Au (2 at 2.86 and 1 at 2.87 Å), 4 La (1 at 3.01, 2 at 3.20 and 1 at 3.27 Å) and 2 Pd at 3.09 Å", "Pt": "1 Pd at 2.75 Å, 2 Pt at 2.88 Å and 6 La at 2.97 to 3.30 Å", "Au": "3 Pd (2 at 2.86 and 1 at 2.87 Å) and 6 La at 3.11 to 3.49 Å"}, "shortest_distances_of_other_pairs_Å": {"Pt–Au": 3.82}, "lowest_mixture_of_other_formulas": [{"formula": "LaPdAu", "space_group": "P-62m", "share_of_atoms": 0.6, "formation_energy_eV_per_atom": -0.896, "structure_is_by_analogy": true}, {"formula": "LaPt", "space_group": "Cmcm", "share_of_atoms": 0.4, "formation_energy_eV_per_atom": -1.273, "structure_is_from": "the Materials Project"}], "energy_above_that_mixture_meV_per_atom": 99}, "structure": {"cell": {"a": 7.399, "b": 4.539, "c": 7.544, "beta": 107.71}, "sites": [["La", "2e", 0.1567, 0.25, 0.3575], ["La", "2e", 0.2949, 0.25, 0.9401], ["Pd", "2e", 0.5406, 0.25, 0.6462], ["Pt", "2e", 0.8837, 0.25, 0.9212], ["Au", "2e", 0.6897, 0.25, 0.3365]], "relaxed_in": "r²SCAN", "before_relaxation": {"source": "a calculated one from the Alexandria database", "space_group": "P2_1/m", "cell": {"a": 7.448, "b": 4.553, "c": 7.541, "beta": 107.56}, "sites": [["La", "2e", 0.1549, 0.25, 0.3577], ["La", "2e", 0.2965, 0.25, 0.9431], ["Pd", "2e", 0.5403, 0.25, 0.648], ["Pt", "2e", 0.885, 0.25, 0.9218], ["Au", "2e", 0.6942, 0.25, 0.3361]]}}, "notes_on_the_results": {"notes": ["No lower state came from starting with parallel or opposed spins."]}, "run_times": {"relaxation_and_ground_state": ["The learned potential PET-MAD, first guess at the structure, which DFT may not use (10 atoms): 9 s on 4 vCPUs (Intel Xeon).", "r²SCAN single point, 2 runs (10 atoms): 20 s (128 k-points, light settings) and 24 s (36 k-points, spin-polarised) on 4 vCPUs (Intel Xeon).", "r²SCAN single point, 9 runs: from 7 s (10 atoms, 128 k-points, spin-polarised, light settings) to 33 s (20 atoms, 64 k-points, spin-polarised, light settings) on 16 vCPUs, summing to 3.0 min.", "r²SCAN relaxation (10 atoms, 150 k-points, 7 steps): 28 s on 16 vCPUs (Intel Xeon).", "r²SCAN single point with band energies (10 atoms, 210 k-points, bands at 272 k-points): 53 s on 16 vCPUs (Intel Xeon).", "r²SCAN single point with density of states (10 atoms, 80 k-points, 640-point k-mesh for the density of states): 24 s on 16 vCPUs (Intel Xeon).", "r²SCAN+SOC single point with density of states (10 atoms, 80 k-points, 640-point k-mesh for the density of states): 39 s on 16 vCPUs (AMD EPYC).", "Together these used 90 vCPU-minutes."]}}